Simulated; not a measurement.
{"formula": "AlSb", "space_group": "F-43m", "property": "the elastic constants, and the bulk, shear and Young's moduli", "method": {"name": "small strains, starting from the crystal as relaxed in PBEsol", "program": "our DFT code", "run_in": "PBEsol", "as_run": ["Our DFT code strained the relaxed crystal, in PBEsol."], "in_general": "The cell is strained slightly along each independent direction, its atoms are relaxed, and the elastic constants are read from the stresses, in the ground state's own method and magnetic order. The moduli are Hill's means for a dense polycrystal at 0 K. They say how a perfect crystal gives at first, and nothing of when it yields or breaks. Our DFT code, VASP or ABINIT gives the forces and stresses, and our own scripts fit the constants to them. Outside our DFT code they also relax the atoms, and they correct VASP's stress for its cutoff."}, "notes": ["Our DFT code strained the relaxed crystal, in PBEsol."], "structure": {"cell": {"a": 6.158}, "sites": [["Al", "4a", 0, 0, 0], ["Sb", "4c", 0.25, 0.25, 0.25]], "relaxed_in": "PBEsol", "starting_structure": "a measured one from the Crystallography Open Database"}, "values": {"bulk_modulus_in_GPa": 54, "shear_modulus_in_GPa": 29, "Young's_modulus_in_GPa": 74}, "notes_on_the_results": {"notes": ["Elastic constants in GPa (atoms relaxed under strains of about 1%): C₁₁ = 80.8, C₁₂ = 40.3, C₄₄ = 37.1.", "A polycrystal, by Hill's mean: bulk modulus 53.8 GPa, shear modulus 29.1 GPa, Young's modulus 74.0 GPa, Poisson's ratio 0.27."]}, "run_times": {"this_calculation": ["Our DFT code, PBEsol relaxation in a fixed cell for the elastic constants, 2 runs (2 atoms, 7×7×7 k-mesh, 3 steps): 4 s each on 4 vCPUs (Intel Xeon)."]}}